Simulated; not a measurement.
{"formula": "B4C", "space_group": "Cm", "property": "relaxed structure and ground state", "method": {"name": "PBEsol", "program": "dft", "in_general": "The crystal is relaxed with density functional theory in a plane-wave PAW code, using PBEsol, a GGA functional, with spin. DFT starts from a learned potential's guess (PET-MAD or PET-OMat) where that lies near the starting structure, and from the starting structure too where the guess goes far. A few collinear magnetic orders are tried wherever a moment survives, and the relaxation keeps the starting symmetry unless such an order lowers it. All this is at 0 K, for perfectly ordered crystals, without zero-point energy, spin–orbit coupling, a Hubbard U or long-range dispersion forces.", "caveats": ["Real boron carbide has mostly B₁₁C icosahedra and C–B–C chains, and is rhombohedral because the C takes different places in different icosahedra. In this ordered monoclinic model it always takes the same."]}, "values": {"volume_Å3_per_atom": 7.17, "density_g_per_cm3": 2.56, "formation_energy_eV_per_atom": -0.103, "band_gap_eV": 2.82, "least_direct_gap_eV": 3.02, "magnetic_order": "none"}, "structure": {"cell": {"a": 8.742, "b": 5.58, "c": 5.027, "beta": 118.74}, "sites": [["B", "2a", 0, 0, 0], ["B", "2a", 0.1847, 0, 0.6575], ["B", "2a", 0.3825, 0, 0.631], ["B", "2a", 0.6933, 0, 0.8069], ["B", "4b", 0.0245, 0.1625, 0.3246], ["B", "4b", 0.1323, 0.2568, 0.1179], ["B", "4b", 0.2503, 0.2545, 0.5142], ["B", "4b", 0.3559, 0.1609, 0.3031], ["C", "2a", 0.1963, 0, 0.9948], ["C", "2a", 0.5714, 0, 0.9227], ["C", "2a", 0.8186, 0, 0.7004]], "relaxed_in": "PBEsol", "starting_structure": "a calculated one from the Materials Project", "before_relaxation": {"space_group": "Cm", "cell": {"a": 8.755, "b": 5.594, "c": 5.046, "beta": 118.8}, "sites": [["B", "2a", 0, 0, 0], ["B", "2a", 0.1852, 0, 0.6566], ["B", "2a", 0.3833, 0, 0.631], ["B", "2a", 0.6939, 0, 0.8082], ["B", "4b", 0.0248, 0.1625, 0.3239], ["B", "4b", 0.1327, 0.2569, 0.1184], ["B", "4b", 0.2509, 0.2544, 0.5141], ["B", "4b", 0.3566, 0.161, 0.3039], ["C", "2a", 0.1964, 0, 0.9943], ["C", "2a", 0.5729, 0, 0.9228], ["C", "2a", 0.8176, 0, 0.7012]]}}, "notes_on_the_results": {"notes": ["Relaxed B₄C: space group Cm, 15 atoms in the primitive cell, 7.17 Å³ per atom, 2.56 g/cm³", "Neighbours: B1 and B6 have 2 C at 1.58 to 1.76 Å and 4 B at 1.75 to 1.80 Å. B2, B3 and B7 have 1 C at 1.60 to 1.65 Å and 5 B at 1.74 to 1.82 Å. B4 has 2 C at 1.43 and 1.44 Å (178° apart). B5 has 6 B at 1.73 to 1.82 Å. B8 has 5 B (1 at 1.73, 2 at 1.79 and 2 at 1.80 Å) and 1 C at 1.75 Å. C1 has 6 B at 1.65 to 1.76 Å. C2 and C3 have 4 B at 1.43 to 1.61 Å.", "Formation energy: −0.103 eV per atom, from α-rhombohedral B (space group R-3m) and graphite (space group P6_3/mmc).", "Magnetism: no moments survive from a start with parallel spins.", "Band gap (PBEsol): 2.82 eV, indirect, from the zone-boundary point k = (1, 0, 0) to the zone-boundary point k = (0, 0, 0.5). The least direct gap is 3.02 eV, at the zone-boundary point k = (0, 0, 0.5). Here k is in the reciprocal axes of the conventional cell."]}, "run_times": {"this_calculation": ["The learned potential PET-MAD, first guess at the structure, which DFT may not use (15 atoms): 10 s on 4 vCPUs (AMD EPYC).", "PBEsol single point, 2 runs (15 atoms): 7 s (80 k-points, spin-polarised) and 8 s (392 k-points) on 4 vCPUs (Intel Xeon).", "PBEsol relaxation (15 atoms, 80 k-points, 7 steps): 15 s on 4 vCPUs (Intel Xeon).", "PBEsol single point with band energies, 2 runs (15 atoms, 80 k-points): 4 s (bands at 17 k-points) and 10 s (bands at 151 k-points) on 4 vCPUs (Intel Xeon).", "Together these used 3.6 vCPU-minutes."]}}